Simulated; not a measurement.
{"series": "the reactions of one O vacancy (at O75, a vacancy of O) in a stack of amorphous Al₂O₃ on amorphous InGa₃Zn₂O₈, by the reagent", "what_changes": "the reagent", "about": "These values are gathered from the members' own records, and the series may have further members that aren't given here. A pair of members is compared in the methods that have both. The methods disagree on it if two put it in opposite orders, each by more than any stated margin, and it's otherwise too close to tell if one is within that margin. Signs are counted likewise. A percentage is null where the mean size is within the margin. Agreement between methods doesn't show that they're right.", "quantities": [{"quantity": "the barrier from the start, in eV", "methods_and_checks": [{"for": ["H that leaves", "a proton that strips its H"], "about": "Plane-wave PAW DFT, with waves that fade out about a cutoff of 510 eV and end at 561, the one k-point (¼, ¼, ¼) and 0.01 eV of Gaussian smearing. A learned potential proposed each route, and r²SCAN and HSE06 each relaxed its ends and its elastic band, unless a member's note says otherwise. The other hybrids are single points on HSE06's path, and the other functionals on r²SCAN's. Each member has its own lowest route, so the partner atoms can differ, as well as what the series changes. A route has a start and an end. Each is this route's own local minimum, with the reactants or the products side by side, and their lowest form can lie well under it. Against 10 measured activation energies of H₂'s reaction with dangling bonds and of the H's loss, with zero-point terms, HSE06 was 0.35 eV off on average (16% of their size). That missed our marks, but beat predicting no change between like cases. The others' mean misses were: HISS 0.36 eV (17%), r²SCAN 0.39 eV (18%). At the Si and Ge of a channel, its barriers counted from H₂ in the gas were on average 0.33 eV too low (21%), and its energies to free an H atom 0.48 eV too high (18%). Some of the measured barriers count from H₂ dissolved in the oxide, which could move that first error by 0.1 eV (6%) either way. Those are all in Si, SiGe, SiC or SiO₂, and no other material's, passivant's or step's energy was checked."}, {"for": ["H₂"], "about": "Plane-wave PAW DFT, with waves that fade out about a cutoff of 510 eV and end at 561, the one k-point (¼, ¼, ¼) and 0.01 eV of Gaussian smearing. A learned potential proposed each route, and r²SCAN and HSE06 each relaxed its ends and its elastic band, unless a member's note says otherwise. The other hybrids are single points on HSE06's path, and the other functionals on r²SCAN's. Each member has its own lowest route, so the partner atoms can differ, as well as what the series changes. A route has a start and an end. Each is this route's own local minimum, with the reactants or the products side by side, and their lowest form can lie well under it. A site alone was relaxed once from the clean stack's structure, with no search for lower forms. Against 10 measured activation energies of H₂'s reaction with dangling bonds and of the H's loss, with zero-point terms, HSE06 was 0.35 eV off on average (16% of their size). That missed our marks, but beat predicting no change between like cases. The others' mean misses were: HISS 0.36 eV (17%), r²SCAN 0.39 eV (18%). At the Si and Ge of a channel, its barriers counted from H₂ in the gas were on average 0.33 eV too low (21%), and its energies to free an H atom 0.48 eV too high (18%). Some of the measured barriers count from H₂ dissolved in the oxide, which could move that first error by 0.1 eV (6%) either way. Those are all in Si, SiGe, SiC or SiO₂, and no other material's, passivant's or step's energy was checked."}], "members": [{"member": "H that leaves", "note": "The step is H in the O vacancy → the vacancy + H on a nearby anion, in a cell of charge +1. The two paths differ in whether Zn56–H271 and Ga29–O261 change, so some of the functionals' spread may come from that.", "HSE06": 0.74, "HISS": 1.01, "r²SCAN": 0.73}, {"member": "H₂", "note": "The step is the O vacancy + H₂ → 2 H on its cations. The two paths differ in whether In33–O224 and Zn56–H271 change, so some of the functionals' spread may come from that.", "HSE06": 0.89, "HISS": 0.82, "r²SCAN": 0.81, "r²SCAN+rVV10": 0.82, "RPBE": 1.0}, {"member": "a proton that strips its H", "note": "The step is H in the O vacancy + H on a nearby anion → the vacancy + H₂, in a cell of charge +2.", "HSE06": 1.07, "HISS": 1.27, "r²SCAN": 0.98}], "agreement": {"margin": 0.05, "all methods": {"on_each_member's_sign": {"agree": 3, "disagree": 0}, "on_each_pair's_order": {"agree": 2, "disagree": 1}}, "HISS against HSE06": {"on_each_member's_sign": {"agree": 3, "disagree": 0}, "on_each_pair's_order": {"agree": 2, "disagree": 1}, "mean_difference": 0.133, "mean_absolute_difference_as_percent_of_the_mean_size": 20.0, "mean_absolute_difference_in_changes_between_members_as_percent_of_their_mean_size": 103.0}, "r²SCAN against HSE06": {"on_each_member's_sign": {"agree": 3, "disagree": 0}, "on_each_pair's_order": {"agree": 3, "disagree": 0}, "mean_difference": -0.06, "mean_absolute_difference_as_percent_of_the_mean_size": 6.7, "mean_absolute_difference_in_changes_between_members_as_percent_of_their_mean_size": 24.2}}}, {"quantity": "the reverse barrier, in eV", "methods_and_checks": [{"for": ["H that leaves", "a proton that strips its H"], "about": "Plane-wave PAW DFT, with waves that fade out about a cutoff of 510 eV and end at 561, the one k-point (¼, ¼, ¼) and 0.01 eV of Gaussian smearing. A learned potential proposed each route, and r²SCAN and HSE06 each relaxed its ends and its elastic band, unless a member's note says otherwise. The other hybrids are single points on HSE06's path, and the other functionals on r²SCAN's. Each member has its own lowest route, so the partner atoms can differ, as well as what the series changes. A route has a start and an end. Each is this route's own local minimum, with the reactants or the products side by side, and their lowest form can lie well under it. Against 10 measured activation energies of H₂'s reaction with dangling bonds and of the H's loss, with zero-point terms, HSE06 was 0.35 eV off on average (16% of their size). That missed our marks, but beat predicting no change between like cases. The others' mean misses were: HISS 0.36 eV (17%), r²SCAN 0.39 eV (18%). At the Si and Ge of a channel, its barriers counted from H₂ in the gas were on average 0.33 eV too low (21%), and its energies to free an H atom 0.48 eV too high (18%). Some of the measured barriers count from H₂ dissolved in the oxide, which could move that first error by 0.1 eV (6%) either way. Those are all in Si, SiGe, SiC or SiO₂, and no other material's, passivant's or step's energy was checked."}, {"for": ["H₂"], "about": "Plane-wave PAW DFT, with waves that fade out about a cutoff of 510 eV and end at 561, the one k-point (¼, ¼, ¼) and 0.01 eV of Gaussian smearing. A learned potential proposed each route, and r²SCAN and HSE06 each relaxed its ends and its elastic band, unless a member's note says otherwise. The other hybrids are single points on HSE06's path, and the other functionals on r²SCAN's. Each member has its own lowest route, so the partner atoms can differ, as well as what the series changes. A route has a start and an end. Each is this route's own local minimum, with the reactants or the products side by side, and their lowest form can lie well under it. A site alone was relaxed once from the clean stack's structure, with no search for lower forms. Against 10 measured activation energies of H₂'s reaction with dangling bonds and of the H's loss, with zero-point terms, HSE06 was 0.35 eV off on average (16% of their size). That missed our marks, but beat predicting no change between like cases. The others' mean misses were: HISS 0.36 eV (17%), r²SCAN 0.39 eV (18%). At the Si and Ge of a channel, its barriers counted from H₂ in the gas were on average 0.33 eV too low (21%), and its energies to free an H atom 0.48 eV too high (18%). Some of the measured barriers count from H₂ dissolved in the oxide, which could move that first error by 0.1 eV (6%) either way. Those are all in Si, SiGe, SiC or SiO₂, and no other material's, passivant's or step's energy was checked."}], "members": [{"member": "H that leaves", "note": "The step is H in the O vacancy → the vacancy + H on a nearby anion, in a cell of charge +1. The two paths differ in whether Zn56–H271 and Ga29–O261 change, so some of the functionals' spread may come from that.", "HSE06": 0.68, "HISS": 0.58, "r²SCAN": 0.73}, {"member": "H₂", "note": "The step is the O vacancy + H₂ → 2 H on its cations. The two paths differ in whether In33–O224 and Zn56–H271 change, so some of the functionals' spread may come from that.", "HSE06": 1.11, "HISS": 1.28, "r²SCAN": 1.05, "r²SCAN+rVV10": 1.05, "RPBE": 1.06}, {"member": "a proton that strips its H", "note": "The step is H in the O vacancy + H on a nearby anion → the vacancy + H₂, in a cell of charge +2.", "HSE06": 0.08, "HISS": 0.0, "r²SCAN": 0.14}], "agreement": {"margin": 0.05, "all methods": {"on_each_member's_sign": {"agree": 2, "disagree": 0, "too_close_to_tell": 1}, "on_each_pair's_order": {"agree": 3, "disagree": 0}}, "HISS against HSE06": {"on_each_member's_sign": {"agree": 2, "disagree": 0, "too_close_to_tell": 1}, "on_each_pair's_order": {"agree": 3, "disagree": 0}, "mean_difference": -0.00333, "mean_absolute_difference_as_percent_of_the_mean_size": 18.7, "mean_absolute_difference_in_changes_between_members_as_percent_of_their_mean_size": 26.2}, "r²SCAN against HSE06": {"on_each_member's_sign": {"agree": 3, "disagree": 0}, "on_each_pair's_order": {"agree": 3, "disagree": 0}, "mean_difference": 0.0167, "mean_absolute_difference_as_percent_of_the_mean_size": 9.1, "mean_absolute_difference_in_changes_between_members_as_percent_of_their_mean_size": 11.7}}}, {"quantity": "the reaction energy, in eV", "methods_and_checks": [{"for": ["H that leaves", "a proton that strips its H"], "about": "Plane-wave PAW DFT, with waves that fade out about a cutoff of 510 eV and end at 561, the one k-point (¼, ¼, ¼) and 0.01 eV of Gaussian smearing. A learned potential proposed each route, and r²SCAN and HSE06 each relaxed its ends and its elastic band, unless a member's note says otherwise. The other hybrids are single points on HSE06's path, and the other functionals on r²SCAN's. Each member has its own lowest route, so the partner atoms can differ, as well as what the series changes. A route has a start and an end. Each is this route's own local minimum, with the reactants or the products side by side, and their lowest form can lie well under it. Against 10 measured activation energies of H₂'s reaction with dangling bonds and of the H's loss, with zero-point terms, HSE06 was 0.35 eV off on average (16% of their size). That missed our marks, but beat predicting no change between like cases. The others' mean misses were: HISS 0.36 eV (17%), r²SCAN 0.39 eV (18%). At the Si and Ge of a channel, its barriers counted from H₂ in the gas were on average 0.33 eV too low (21%), and its energies to free an H atom 0.48 eV too high (18%). Some of the measured barriers count from H₂ dissolved in the oxide, which could move that first error by 0.1 eV (6%) either way. Those are all in Si, SiGe, SiC or SiO₂, and no other material's, passivant's or step's energy was checked."}, {"for": ["H₂"], "about": "Plane-wave PAW DFT, with waves that fade out about a cutoff of 510 eV and end at 561, the one k-point (¼, ¼, ¼) and 0.01 eV of Gaussian smearing. A learned potential proposed each route, and r²SCAN and HSE06 each relaxed its ends and its elastic band, unless a member's note says otherwise. The other hybrids are single points on HSE06's path, and the other functionals on r²SCAN's. Each member has its own lowest route, so the partner atoms can differ, as well as what the series changes. A route has a start and an end. Each is this route's own local minimum, with the reactants or the products side by side, and their lowest form can lie well under it. A site alone was relaxed once from the clean stack's structure, with no search for lower forms. Against 10 measured activation energies of H₂'s reaction with dangling bonds and of the H's loss, with zero-point terms, HSE06 was 0.35 eV off on average (16% of their size). That missed our marks, but beat predicting no change between like cases. The others' mean misses were: HISS 0.36 eV (17%), r²SCAN 0.39 eV (18%). At the Si and Ge of a channel, its barriers counted from H₂ in the gas were on average 0.33 eV too low (21%), and its energies to free an H atom 0.48 eV too high (18%). Some of the measured barriers count from H₂ dissolved in the oxide, which could move that first error by 0.1 eV (6%) either way. Those are all in Si, SiGe, SiC or SiO₂, and no other material's, passivant's or step's energy was checked."}], "members": [{"member": "H that leaves", "note": "The step is H in the O vacancy → the vacancy + H on a nearby anion, in a cell of charge +1. The two paths differ in whether Zn56–H271 and Ga29–O261 change, so some of the functionals' spread may come from that.", "HSE06": 0.06, "HISS": 0.42, "r²SCAN": -0.01}, {"member": "H₂", "note": "The step is the O vacancy + H₂ → 2 H on its cations. The two paths differ in whether In33–O224 and Zn56–H271 change, so some of the functionals' spread may come from that.", "HSE06": -0.22, "HISS": -0.46, "r²SCAN": -0.24, "r²SCAN+rVV10": -0.23, "RPBE": -0.06}, {"member": "a proton that strips its H", "note": "The step is H in the O vacancy + H on a nearby anion → the vacancy + H₂, in a cell of charge +2.", "HSE06": 0.99, "HISS": 1.27, "r²SCAN": 0.83}], "agreement": {"margin": 0.05, "all methods": {"on_each_member's_sign": {"agree": 2, "disagree": 0, "too_close_to_tell": 1}, "on_each_pair's_order": {"agree": 3, "disagree": 0}}, "HISS against HSE06": {"on_each_member's_sign": {"agree": 3, "disagree": 0}, "on_each_pair's_order": {"agree": 3, "disagree": 0}, "mean_difference": 0.133, "mean_absolute_difference_as_percent_of_the_mean_size": 69.3, "mean_absolute_difference_in_changes_between_members_as_percent_of_their_mean_size": 49.6}, "r²SCAN against HSE06": {"on_each_member's_sign": {"agree": 2, "disagree": 0, "too_close_to_tell": 1}, "on_each_pair's_order": {"agree": 3, "disagree": 0}, "mean_difference": -0.0833, "mean_absolute_difference_as_percent_of_the_mean_size": 19.7, "mean_absolute_difference_in_changes_between_members_as_percent_of_their_mean_size": 11.6}}}]}